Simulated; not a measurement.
{"film": "amorphous In–Ga oxide (In:Ga = 2:1)", "defect": "one added H", "method": "Plane-wave PAW DFT in VASP 6.6.1, with the potentials In_d, Ga_d_GW, Zn, O and H, at 450 eV, in a periodic amorphous cell of about 72 metal atoms, made self-consistent at the one k-point (¼, ¼, ¼). Each run begins with a rough one in PBEsol, which in a charged cell gives a BRMIX warning, as it starts from neutral atoms. Every run is a single point at a structure that r²SCAN relaxed in our DFT code, in a cell that a learned potential had quenched. A defect's structure is a minimum from a search about one site. It needn't be the lowest there, nor its charge the stable one. The cell has one defect for about 100 O, and a uniform background cancels any charge. Its O are matched to the perfect film's by the least movement, which also names any vacant site, and a distance from the defect is from the nearest of that site and its H. r²SCAN and LAK are meta-GGAs, and HSE06 is a screened hybrid. A quadrupole coupling, as NMR sees it, is C_Q = eQV_zz/h, where V_zz is the largest principal value in size of the electric field gradient at the nucleus, with the atoms at rest and no spin. η is that tensor's asymmetry, from 0 to 1, and near 1 the sign of C_Q means little. Q is 2.85783 for ²H, −25.58 for ¹⁷O, 772 for ¹¹⁵In, 107 for ⁷¹Ga and 122 for ⁶⁷Zn, in mb (Pyykkö, Mol. Phys. 116, 1328, 2018), the last good to 8%. The cores are frozen, so their polarisation is left out. The atoms described are any H, any hydroxyl's O, the nearest metal to any H on metal and, where electrons are trapped, the nearby metal or pair of metals whose spheres gain most s electrons in r²SCAN. Beside an H, those must also match the metals that hold the electrons in our DFT code. If that leaves no O or no metal, the most changed one is added, which is that within 4 Å whose 1s level the defect moves most, up or down. In, Ga and Zn count as bonded to O within 2.65, 2.35 and 2.5 Å, and to H within 2.45, 2.2 and 2.25, and H to O within 1.3.", "film's_making": "The film is modelled by 8 cubic, periodic and stoichiometric cells of 180 atoms, with no surface and no hydrogen of their own. A learned potential cooled each from a melt, at 10 K/ps from 1,900 to 700 K, at no pressure. r²SCAN relaxed the cells to zero pressure, though a cube keeps a shear stress of about 1 GPa, and aged them: it put a vacancy (neutral, and +2) or a proton at each O, or a hydride beside each metal atom, relaxed, undid that and relaxed again, and kept any form that was over 0.04 eV lower with no O–O or metal–metal bond. A wider search can still find lower ones. A sputtered or ALD film isn't made so, and its structure may differ.", "known_errors": "Against PySCF's r²SCAN with all electrons in 11 small molecules, the gradients at In, Ga and Zn were on average 10 to 12% too small with the usual potentials, and 2 to 4% with semicore ones, which free the next s and p shells. With either they were about 4% too small at O, and 3% too large at H. In four cells of amorphous InGaZnO₄, semicore potentials raised In's by 10%, Ga's by 9% and Zn's by 4%. No value here is corrected for that. In five defects' cells with the usual potentials, a cutoff of 600 eV or four k-points moved an element's in r²SCAN by under 1% on average. No larger cell was tried, and no second code has repeated a film.", "lab_check": "Against seven measured couplings of Zn, Ga and O in crystalline oxides and hydroxides, r²SCAN's median miss was 20%, which misses our bar of 15%, LAK's 20% and HSE06's 18%. r²SCAN's were 20 to 26% too small at three Ga, 43% at the one Zn, and up to 17% too large at three O. With semicore potentials, which we tried afterwards, its median miss was 18%. We found none at In or H, or in a film.", "series": "Quadrupole couplings: added H atoms in amorphous In–Ga oxide (In:Ga = 2:1)", "cell": {"name": "cell 5, site 131", "atoms_with_no_defect": "In48 Ga24 O108", "side_Å": 13.2, "film's_density_g/cm³": 6.44}, "charge": "+1", "hydrogen_is": "a hydroxyl", "atoms_within_4_Å_of_the_defect_or_described_below,_by_their_numbers_in_this_cell,_xyz_in_Å": "H 180: 0.00 0.00 0.00; O 161: -0.29 -0.15 -0.91; O 165: -0.55 0.75 1.99; O 131: 2.19 0.43 1.08; In 15: -1.00 1.91 -1.41; In 25: 0.04 -2.38 -1.02; O 150: 0.63 -2.32 0.99; In 29: 1.00 -0.62 2.49; Ga 61: -2.20 -0.08 1.69; O 96: -2.69 1.13 0.31; O 104: 0.49 2.92 -0.34; Ga 59: 2.12 2.11 0.00; O 75: 1.91 -1.75 -1.73; O 110: -2.36 -1.82 1.07; O 88: 2.74 1.07 -1.44; In 42: 1.59 -0.08 -2.95; O 153: -0.11 1.00 -3.34; In 43: 3.42 -0.66 -0.34; O 102: -0.52 -1.74 3.42; O 100: -2.79 1.32 -2.36; Ga 63: -0.61 2.27 3.22; In 41: -1.07 -3.29 2.00", "nuclei": [{"nucleus": "²H of atom 180", "is": "a hydroxyl's H", "neighbours_(and_how_many_O_each_metal_has)": "nearest O at 0.971 and 2.20 Å; its O has In at 2.23 Å (6 O), In at 2.26 Å (5 O)", "C_Q_MHz": {"r²SCAN": 0.285, "LAK": 0.285, "HSE06": 0.286}, "η": {"r²SCAN": 0.08, "LAK": 0.08, "HSE06": 0.08}}, {"nucleus": "¹⁷O of atom 161", "is": "a hydroxyl's O", "neighbours_(and_how_many_O_each_metal_has)": "In at 2.23 Å (6 O), In at 2.26 Å (5 O); H at 0.971 Å", "from_the_defect_Å": 0.97, "in_the_perfect_film": "In at 2.07 Å (5 O), In at 2.08 Å (5 O), In at 2.24 Å (6 O)", "moved_from_there_Å": 0.41, "in_the_perfect_film_in_r²SCAN": {"C_Q_MHz": -5.16, "η": 0.95}, "C_Q_MHz": {"r²SCAN": 6.85, "LAK": 6.72, "HSE06": 7.01}, "η": {"r²SCAN": 0.78, "LAK": 0.9, "HSE06": 0.72}}, {"nucleus": "¹¹⁵In of atom 25", "is": "the most changed metal within 4 Å", "neighbours": "O at 2.10, 2.10, 2.12, 2.24 and 2.26 Å; nearest metal Ga at 3.18 Å", "from_the_defect_Å": 2.59, "in_the_perfect_film": "O at 2.07, 2.10, 2.15, 2.17 and 2.25 Å; nearest metal Ga at 3.19 Å", "moved_from_there_Å": 0.06, "in_the_perfect_film_in_r²SCAN": {"C_Q_MHz": 203, "η": 0.6}, "C_Q_MHz": {"r²SCAN": -217, "LAK": -215, "HSE06": -230}, "η": {"r²SCAN": 0.23, "LAK": 0.23, "HSE06": 0.22}}], "other_atoms_within_4_Å": {"columns": "the atom (and its neighbours), its distance from the defect in Å, C_Q in MHz in the perfect film in r²SCAN, the same here in r²SCAN, LAK and HSE06, and η here in r²SCAN", "rows": ["O 165 (InGa2) 2.20 5.35 5.11 4.84 5.24 0.42", "O 131 (In3Ga) 2.48 -2.15 -2.24 -2.16 -2.28 0.04", "In 15 (6 O, was 5 O) 2.58 234 -291 -290 -308 0.74", "O 150 (In3Ga) 2.60 -2.14 -2.16 -2.05 -2.26 0.46", "In 29 (6 O) 2.75 -160 182 180 191 0.80", "Ga 61 (4 O) 2.77 -16.5 -14.3 -14.4 -14.9 0.76", "O 96 (In3Ga) 2.94 -2.22 -2.64 -2.55 -2.71 0.87", "O 104 (In2Ga) 2.98 4.92 4.41 4.15 4.56 0.45", "Ga 59 (5 O) 2.99 19.6 19.5 19.7 20.2 0.10", "O 75 (In4) 3.12 -1.80 -2.11 -1.97 -2.23 0.79", "O 110 (In2Ga) 3.17 5.33 5.41 4.97 5.68 0.89", "O 88 (In2Ga2) 3.28 1.57 1.58 1.38 1.75 0.06", "In 42 (5 O, was 6 O) 3.35 228 159 158 167 0.91", "O 153 (In4) 3.49 1.69 -1.96 -1.81 -2.06 0.91", "In 43 (6 O) 3.50 200 211 210 220 0.95", "O 102 (In4) 3.87 -1.55 1.59 1.56 1.62 0.75", "O 100 (In4) 3.89 2.54 2.05 1.89 2.19 0.83", "Ga 63 (5 O) 3.99 12.9 11.7 11.8 12.1 0.96", "In 41 (6 O) 4.00 143 157 155 165 0.23"]}, "run_times": ["r²SCAN ground state, with core levels and field gradients, in VASP, 2 runs (180 to 181 atoms): 570 to 672 s each on 16 vCPUs (AMD EPYC, Intel Xeon).", "LAK ground state, with core levels and field gradients, in VASP (181 atoms): 1,208 s on 16 vCPUs (AMD EPYC).", "HSE06 ground state, with core levels and field gradients, in VASP (181 atoms): 3,021 s on 16 vCPUs (Intel Xeon)."]}